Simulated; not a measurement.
{"formula": "Li3AlN2", "space_group": "Ia-3", "property": "point defect", "of": {"defect": "Mg on Li's site"}, "method": {"name": "HSE06 supercell at one k-point, with the atoms held where r²SCAN left them after a search in PBEsol, and corrected for its size", "program": "VASP 6.6.1, with our DFT code for the band gap and the permittivities, and pydefect 0.10.1 for the correction"}, "notes": ["Charges from +1 to −1 were calculated, in a supercell of 96 atoms whose images lie 9.4 Å apart. There, at one mean-value k-point, away from Γ, VASP relaxed ten defect structures with PBEsol, and then, with r²SCAN, the best at each charge that the defect held. A relaxation stops, often at its first step in the second functional, once it is predicted to gain under 4 meV more in the first or 8 meV in the second, and that gain is counted. One that runs out of steps may have up to 50 meV left. The size correction (after Kumagai and Oba) uses a static permittivity of 9.0.", "Only the nearest neighbours are listed, so longer bonds may be left out.", "The remaining notes are on the crystal's structure and ground state.", "The gap in r²SCAN is typically 20 to 30% too narrow, by our tests."], "caution": "Some of these results are doubtful; see the notes after them.", "values": {"host_band_gap_eV": 4.15, "stable_charges": [1, 0], "further_charges_may_be_stable": true, "transition_levels": [{"charges": "+1/0", "above_valence_band_eV": 4.08, "below_conduction_band_eV": 0.07, "kind": "shallow donor"}]}, "structure": {"cell": {"a": 9.425}, "sites": [["Li", "48e", 0.1112, 0.1515, 0.3757], ["Al", "16c", 0.1154, 0.1154, 0.1154], ["N", "8a", 0, 0, 0], ["N", "24d", 0.217, 0, 0.25]], "relaxed_in": "r²SCAN", "starting_structure": "a measured one from the Crystallography Open Database"}, "ground_state": {"method": "r²SCAN", "program": "our DFT code", "energy_above_hull_meV_per_atom": 0, "magnetic_order": "none"}, "notes_on_the_results": {"notes": ["VASP then ran HSE06 on two of the defect's structures and on the perfect cell, with the atoms held. Those are the states that were stable in r²SCAN or might become so, and the hybrid hasn't tested any other charge. The valence-band top is the perfect cell's highest level, moved by r²SCAN's step from its k-point to the true top, and the gap of 4.1 eV is HSE06's by our DFT code.", "As the Fermi level rises through the gap, the defect's charge goes from +1 to 0. (+1/0) is shallow: no deeper state of its electron was found, and a hydrogen-like model with a calculated band mass of 0.43 free-electron masses binds it by roughly 0.072 eV. No negative state was found to be stable in the gap.", "Counting from the valence-band top, the study from r²SCAN's energies, in the same gap, has (+1/0) shallow, about 0.072 eV from the conduction-band bottom by a hydrogen-like model.", "At a charge of +1, it has 4 N at 2.06 to 2.11 Å, 4 Li at 2.38 Å and 1 Al at 2.58 Å, where Li had 4 N at 2.05 to 2.15 Å, 4 Li at 2.26 Å and 1 Al at 2.48 Å.", "In HSE06 some of the charge is in a band at a charge of 0, so that state is left out.", "At a charge of −1 the extra electrons spread widely from each of the search's usual starting structures that settled in PBEsol, whose conduction band lies too low. So four distorted starting structures were relaxed again at a k-point where that band lies 1.35 eV higher. None gave a settled structure with those electrons localised in the gap. A DX centre isn't ruled out.", "These further numbers aren't settled. A state at a charge of 0 isn't counted, since some of the charge is in a band. If it is counted, then by HSE06's own states, at +1 and 0, (+1/0) lies 0.13 eV inside the conduction band. The energy of so spread an electron depends on the cell. At its one k-point, the perfect crystal's lowest empty level lies 0.71 eV above the conduction-band bottom, and the electron gains up to 0.16 eV by exchange with itself.", "A shallow level's depth isn't the hybrid's own, since the model takes its mass and permittivity from the study in r²SCAN. HSE06 often makes so wide a gap too narrow, by a few tenths of an eV or, in the widest, by over 2 eV, so levels may lie further from one edge or both than is given, and one just inside the true gap may be missed."], "on_the_method": {"known_error": "Twenty donors' levels were 0.13 eV from measured ones on average, but the eight deeper than 0.1 eV were 0.3 off and the worst 1.2."}}, "run_times": {"this_property": ["Our DFT code, r²SCAN single point (48 atoms, 3×3×3 k-mesh): 11 s on 4 vCPUs (Intel Xeon Platinum 8488C).", "Our DFT code, HSE06 single point with band energies (48 atoms, 3×3×3 k-mesh, bands at 2 k-points): 88 s on 16 vCPUs (Intel Xeon).", "Our DFT code, r²SCAN single point with band energies (48 atoms, 4×4×4 k-mesh, bands at 4 k-points): 7 s on 16 vCPUs (Intel Xeon).", "Our DFT code, r²SCAN DFPT Γ-point phonons, permittivity and Born charges with their ground state (48 atoms, 3×3×3 k-mesh, further k-points of its own for the field's response): 2.5 min on 4 vCPUs (Intel Xeon 6975P-C).", "pydefect, finite-size charge corrections, 10 runs: 2 s each on 4 vCPUs (AMD EPYC), summing to 20 s.", "Its runs, timed or not, include those on the perfect crystal, and the semilocal search for the defect's structures."]}}